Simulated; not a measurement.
{"formula": "BaPd2In2", "space_group": "I4/mmm", "property": "Bader charges", "method": {"name": "r²SCAN, with Bader's analysis of the density", "program": "our DFT code", "known_error": "In our tests on over 100 crystals, our DFT code's and VASP's mean charges of an element differed by 0.01 e in the median, and by about 0.3 e at most, in perchlorates, where our DFT code's match a calculation with all the electrons."}, "notes": ["A Bader charge is not an oxidation state: in a salt it's usually smaller, and in an alloy it also counts how the atoms share the space.", "Our own script averages the atoms' charges, and gives any maximum of the density on a bond between two like atoms of a non-metal or metalloid to those atoms.", "Electrons between the atoms, as in an electride, count as an atom's unless the density has a maximum there."], "caution": "The crystal's structure or ground state is in some doubt; see the notes after the results.", "values": {"mean_charges_e": {"Ba": 1.32, "Pd": -0.8, "In": 0.14}, "mean_basin_volumes_Å3": {"Ba": 27.7, "Pd": 25.1, "In": 24.6}}, "structure": {"cell": {"a": 4.931, "c": 10.446}, "sites": [["Ba", "2a", 0, 0, 0], ["Pd", "4d", 0, 0.5, 0.25], ["In", "4e", 0, 0, 0.3533]], "relaxed_in": "r²SCAN", "starting_structure": "a calculated one from the Open Quantum Materials Database"}, "ground_state": {"method": "r²SCAN", "program": "our DFT code", "energy_above_hull_meV_per_atom": 41, "magnetic_order": "none"}, "notes_on_the_results": {"notes": ["The remaining notes are on the crystal's structure and ground state.", "Another structure of this formula, one from Alexandria in space group P4/nmm, lies 23 meV per atom below the crystal."]}, "run_times": {"this_property": ["Our DFT code, r²SCAN single point with Bader charges (5 atoms, 800 k-points): 30 s on 4 vCPUs (Intel Xeon)."]}}